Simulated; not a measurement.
{"formula": "Ag2GeTeS2", "space_group": "Imm2", "property": "relaxed structure and formation energy", "method": {"name": "r²SCAN+rVV10", "program": "dft", "known_error": "On compounds with a large volume per atom in our tests, it missed measured formation enthalpies by 0.06 eV per atom and volumes by 1.7% on average. Its competing phases and elements may have used any of our builds. Put on one zero, their energies agreed within 0.13 meV per atom in nine of ten, but about one magnetic run in fifty ended in another state."}, "notes": ["A learned potential took the relaxation's first steps, and DFT finished it. No distortion of lower symmetry was looked for, except any that an order of spins or orbitals brings, so the crystal may be unstable against one.", "The values with spin–orbit coupling rest on a further run, with no atom moved. All the others leave it out.", "The hull is built from a list of measured and predicted phases of these elements, in the same method. Most of those were relaxed by a learned potential and then loosely by DFT, which in a few left the potential's cell as it was.", "In our tests the cohesive energies of 22 transition metals missed by 0.4 eV per atom on average, and a compound carries its elements' errors in proportion.", "The formation energy is relative to fcc Ag, diamond Ge, trigonal Te and orthorhombic S₈.", "Our list of phases has no other structure of this formula, so none was compared.", "r²SCAN+rVV10 puts Cu's and Ag's filled d levels too high, so such a compound's gap is typically 0.6 to 1.1 eV too narrow, and can close."], "caution": "Some of these results are doubtful; see the notes after them.", "structure": {"cell": {"a": 4.113, "b": 11.938, "c": 6.065}, "sites": [["Ag", "4d", 0, 0.3204, 0], ["Ge", "2a", 0, 0, 0.0779], ["Te", "2b", 0, 0.5, 0.3006], ["S", "4d", 0, 0.1577, 0.2643]], "relaxed_in": "r²SCAN+rVV10", "before_relaxation": {"source": "a calculated one, made by putting other elements into a structure from the Materials Project or the Crystallography Open Database and relaxing it with the learned potential PET-OMat", "space_group": "Imm2", "cell": {"a": 4.218, "b": 12.094, "c": 6.07}, "sites": [["Ag", "4d", 0, 0.3204, 0], ["Ge", "2a", 0, 0, 0.08], ["Te", "2b", 0, 0.5, 0.3036], ["S", "4d", 0, 0.1581, 0.2691]]}}, "values": {"formation_energy_eV_per_atom": -0.204, "energy_above_hull_meV_per_atom": 37, "cohesive_energy_eV_per_atom": 3.38, "band_gap_eV": 0.4, "gap_is_direct": true, "least_direct_gap_eV": 0.4, "density_g_per_cm3": 5.35, "volume_Å3_per_atom": 24.82, "magnetic_order": "none", "formation_energy_with_spin_orbit_eV_per_atom": -0.201, "band_gap_with_spin_orbit_eV": 0.39, "least_direct_gap_with_spin_orbit_eV": 0.39, "dimensions_of_bonding": 3, "is_polar": true, "nearest_neighbours_Å": {"Ge–S": 2.2, "Ag–S": 2.52, "Ge–Te": 2.66}, "neighbours": {"Ag": "3 S at 2.52 Å and 1 Te at 2.81 Å [AgS₃Te tetrahedron, angles 100 to 116°]", "Ge": "2 S at 2.20 Å (118° apart) and 2 Te at 2.66 Å [GeS₂Te₂ tetrahedron, angles 101 to 118°]", "Te": "2 Ge at 2.66 Å and 2 Ag at 2.81 Å", "S": "1 Ge at 2.20 Å and 3 Ag at 2.52 Å"}, "shortest_distances_of_other_pairs_Å": {"Ag–Ge": 3.85}, "lowest_mixture_of_other_formulas": [{"formula": "Ag2Te", "space_group": "P2_1/c", "share_of_atoms": 0.5, "formation_energy_eV_per_atom": -0.081, "structure_is_from": "the Materials Project"}, {"formula": "GeS2", "space_group": "I-42d", "share_of_atoms": 0.5, "formation_energy_eV_per_atom": -0.399, "structure_is_from": "the Materials Project"}], "energy_above_that_mixture_meV_per_atom": 37}, "notes_on_the_results": {"notes": ["With a gap as narrow as this crystal's, r²SCAN+rVV10 can put the wrong valley lowest, as it does in Ge.", "Through its 1 Te and 3 S, Ag shares corners with 7 Ag (Ag–S/Te–Ag 99 to 110°) and 5 Ge. Through its 2 Te and 2 S, Ge shares corners with 10 Ag and 2 Ge (Ge–Te–Ge 101°).", "No moments survive from a start with parallel spins.", "The band gap is direct, at Γ.", "Spin–orbit coupling changes the gap by at most a third, and on average narrows the direct gaps by under a third of the least one, so the bands are taken not to be inverted by it."]}, "run_times": {"relaxation_and_ground_state": ["The learned potential PET-MAD, first guess at the structure, which DFT may not use (6 atoms): 12 s on 4 vCPUs (AMD EPYC).", "r²SCAN+rVV10 single point, 4 runs (6 atoms): from 8 s (96 k-points) to 48 s (360 k-points) on 4 vCPUs, summing to 1.7 min.", "r²SCAN+rVV10 relaxation (6 atoms, 128 k-points, 7 steps): 19 s on 4 vCPUs (AMD EPYC).", "r²SCAN+rVV10 single point with band energies (6 atoms, 144 k-points, bands at 162 k-points): 8 s on 16 vCPUs (AMD EPYC).", "r²SCAN+rVV10 single point with band energies (6 atoms, 144 k-points, bands at 4 k-points): 9 s on 4 vCPUs (AMD EPYC).", "r²SCAN+rVV10+SOC single point with band energies, 2 runs (6 atoms, 96 k-points): 11 s (bands at 8 k-points) and 12 s (with a search for the band edges over many further k-points) on 16 vCPUs (AMD EPYC).", "Together these used 18 vCPU-minutes."]}}